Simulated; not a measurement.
{"what": "The passage of one Pt atom through monolayer h-BN with a four-atom hole (one N and its three neighbours) whose 6 rim atoms each carry one H.", "series": ["Metals through monolayer h-BN with a four-atom hole (one N and its three neighbours) whose 6 rim atoms each carry one H (the metal changes)", "Pt through openings in monolayer h-BN (the opening changes)"], "method": "Plane-wave PAW DFT in our DFT code, with a smooth cutoff about 570 eV, Gaussian smearing of 0.01 eV, a dipole correction and a search for lower electronic states at each minimum and top. Structures, and every value that names no other method, are from r²SCAN+rVV10 on Γ alone, at its own lattice constant. The values of HSE06+rVV10, rev-vdW-DF2, RPBE are single points at those structures, and not their own minima or saddles. HSE06's rVV10 has our DFT code's own fitted damping. RPBE has no dispersion. The periodic cell is neutral, with one guest, and the sheet free-standing, with no substrate, metal film or field. Energies are static, with no zero-point or thermal terms, and with collinear spin and no spin–orbit coupling.", "search": "The learned potential PET-MAD-S 1.6 proposed the structures: it dropped the atom on up to ten spots of each face (or of one, where they're alike) and put it at 16 random places in the sheet, all within 3.1 Å of the defect's middle, and relaxed 4 ways through, of which 1 had its minima relaxed in DFT. The minima and tops given here were then relaxed in r²SCAN+rVV10, with every atom free and the cell fixed, the tops by a climbing elastic band. The atom was also dropped into the widest channel in r²SCAN+rVV10 itself. The path is the lowest over all those hops, which may be joined through copies by symmetry. Hops that looked far lower than the highest weren't climbed. No path was tried on which the atom stays behind in place of one of the sheet's, so a lower route may exist.", "lab_check": "The barriers are unchecked, as we found no measured one for a metal's passage through a known opening. Against related measurements, mostly on supported sheets or bulk crystals, r²SCAN+rVV10 missed two of our marks. Taking a top under the free atom's energy plus 0.3 eV as passable, it gave 4 of 5 reported outcomes (3 of them inferred with DFT's help), but not the only one that was blocked, Au at bilayer silica. For K on graphene it gave a binding 46% (0.46 eV) stronger, and a height just over 7% lower, than those on graphite, against marks of 25% and 7%. It met our marks on 6 bond lengths in graphene's holes (1.2% off on average; 4 are EXAFS fits of N-doped carbon powders) and on adatoms' sites and magnetism (5 of 6 right, but not Co's site).", "known_errors": "The search can miss a lower path or minimum. A second one, with other random starts and twice the effort, moved 5 of 58 random cases' barriers by over 0.1 eV: one down by 0.4 eV (53%), and four up by 8 to 14%. Another learned potential led DFT to a barrier over 0.1 eV lower in 2 of 27 (by 4 to 5%), and to such a deeper minimum in 1 of 28 (by 7% of its binding). Cells about twice as large moved 10 barriers by 0.05 eV on average (1.5% of their mean, but 45% of the smallest), and their binding energies by up to 7%, though the cases that depend most on the k-mesh weren't among them. In 4 cases VASP, on the same structures, differed by up to 0.02 eV in the barrier (at most 8%) and up to 0.13 eV in the binding energy (29% of that one).", "definitions": "A minimum counts if the guest has pulled none of the sheet's atoms from its place and lies within 3.9 Å of the defect's axis, or else only where no other was found. A landing is the lowest such one that an atom dropped from that side relaxed into, which can lie within the sheet, or at which the proposed paths stopped at over 0.5 Å from the middle on that side, if the way from there has the same top. A barrier is the path's top over that landing, so it leaves out the energy to get away again afterwards. The binding energy is the free atom's and the empty sheet's, less that of the deepest minimum that counts, which needn't lie on the path. A height is over the sheet's middle plane, as that lies about the atom. The solid metal is fcc Pt.", "empty_sheet": {"cell": "B33N35H6", "unstrained_lattice_constant_A": 2.499, "faces_are_alike": true, "widest_straight_channel_radius_to_the_nuclei_A": 1.78, "buckling_A": 1.79, "cell_moment_muB": {"r²SCAN+rVV10": 0.0, "HSE06+rVV10": 0.0, "rev-vdW-DF2": 0.0, "RPBE": 0.0}, "highest_filled_and_lowest_empty_level_from_the_upper_vacuum_eV": {"r²SCAN+rVV10": [-5.99, -0.99], "HSE06+rVV10": [-6.55, -1.15]}, "about": "This is the lowest form that was found from starts near the plain cut. One whose atoms have hopped to other sites could be lower.", "largest_move_as_the_opening_relaxed_A": 1.51}, "free_atom_moment_muB": {"r²SCAN+rVV10": 2.0, "HSE06+rVV10": 2.0, "rev-vdW-DF2": 2.0, "RPBE": 2.0}, "energies": {"barrier_from_above_eV": {"r²SCAN+rVV10": 1.1, "HSE06+rVV10": 1.24, "rev-vdW-DF2": 1.07, "RPBE": 1.2}, "binding_energy_eV": {"r²SCAN+rVV10": 1.92, "HSE06+rVV10": 1.73, "rev-vdW-DF2": 2.01, "RPBE": 1.3}, "top_over_the_free_atom_eV": {"r²SCAN+rVV10": -0.82, "HSE06+rVV10": -0.49, "rev-vdW-DF2": -0.94, "RPBE": -0.1}, "deepest_minimum_over_the_solid_metal_eV": {"r²SCAN+rVV10": 4.19}, "top_over_the_solid_metal_eV": {"r²SCAN+rVV10": 5.29}, "deepest_minimum_over_an_adatom_on_the_perfect_sheet_eV": {"r²SCAN+rVV10": -0.22, "HSE06+rVV10": -0.18, "rev-vdW-DF2": -0.23, "RPBE": -0.27}, "top_over_an_adatom_on_the_perfect_sheet_eV": {"r²SCAN+rVV10": 0.88, "HSE06+rVV10": 1.06, "rev-vdW-DF2": 0.84, "RPBE": 0.93}}, "agreement": {"barrier_from_above": "The 4 functionals span 0.17 eV (15% of r²SCAN+rVV10's value), and agree on the sign.", "binding_energy": "The 4 functionals span 0.71 eV (37% of r²SCAN+rVV10's value), and agree on the sign.", "top_over_the_free_atom": "The 4 functionals span 0.84 eV (102% of r²SCAN+rVV10's value), and agree on the sign."}, "rates": {"about": "log₁₀ of the passages a second of an atom at the upper landing, by Arrhenius's law with an assumed, and not calculated, attempt frequency of 10¹³ per second. It leaves out getting away on the far side, and the atom's leaving by easier ways.", "at_100_C": {"r²SCAN+rVV10": -1.9, "HSE06+rVV10": -3.7, "rev-vdW-DF2": -1.5, "RPBE": -3.2, "spread_in_decades": 2.3}, "at_400_C": {"r²SCAN+rVV10": 4.8, "HSE06+rVV10": 3.7, "rev-vdW-DF2": 5.0, "RPBE": 4.0, "spread_in_decades": 1.3}}, "landing_from_above": {"height_A": 2.0, "nearest_neighbours_A": {"N": [1.98]}, "guest_hirshfeld_moment_muB": 0.0, "guest_bader_charge_e": -0.14, "largest_move_of_a_sheet_atom_A": 0.36, "cell_moment_muB": {"r²SCAN+rVV10": 0.0, "HSE06+rVV10": 0.0, "rev-vdW-DF2": 0.0, "RPBE": 0.0}, "highest_filled_and_lowest_empty_level_from_the_upper_vacuum_eV": {"r²SCAN+rVV10": [-5.42, -3.21], "HSE06+rVV10": [-5.78, -2.82]}}, "top_of_the_path": {"height_A": -0.13, "nearest_neighbours_A": {"N": [2.05]}, "guest_hirshfeld_moment_muB": 0.0, "guest_bader_charge_e": -0.16, "largest_move_of_a_sheet_atom_A": 0.86, "cell_moment_muB": {"r²SCAN+rVV10": 0.0, "HSE06+rVV10": 0.0, "rev-vdW-DF2": 0.0, "RPBE": 0.0}, "highest_filled_and_lowest_empty_level_from_the_upper_vacuum_eV": {"r²SCAN+rVV10": [-4.32, -2.82], "HSE06+rVV10": [-4.91, -2.42]}, "energy_of_bending_the_sheet_alone_eV": 1.11}, "path": {"about": "From above to below, in r²SCAN+rVV10. Energies count from the landing from above, and the images' include the smearing's entropy.", "steps": [{"minimum_eV": 0.0, "height_A": 2.0, "nearest_neighbours_A": {"N": [1.98]}}, {"hop": "climbed", "top_eV": 0.97, "images_height_A": [2.0, 1.91, 2.04, 1.8, 1.08, 1.17, 1.82, 1.95], "images_eV": [0.0, 0.19, 0.24, 0.33, 0.97, 0.71, 0.13, 0.04], "images_cell_moment_muB": [0, 0, 0, 0, 0, 0, 0, 0]}, {"minimum_eV": 0.04, "height_A": 1.95, "nearest_neighbours_A": {"N": [2.0], "B": [2.33]}}, {"hop": "climbed", "top_eV": 1.09, "images_height_A": [1.95, 1.65, 1.74, 0.94, 0.7], "images_eV": [0.04, 0.61, 0.17, 1.09, 0.78], "images_cell_moment_muB": [0, 0, 0, 0, 0], "its_dips_relaxed": [{"minimum_eV": 0.12, "height_A": 1.89, "nearest_neighbours_A": {"N": [2.0], "B": [2.33]}}]}, {"minimum_eV": 0.78, "height_A": 0.7, "nearest_neighbours_A": {"N": [2.13, 2.35], "B": [2.36]}}, {"hop": "climbed", "top_eV": 1.1, "images_height_A": [0.7, 0.72, -0.13, -1.25, -1.83, -1.95], "images_eV": [0.78, 0.83, 1.1, 0.55, 0.11, 0.04], "images_cell_moment_muB": [0, 0, 0, 0, 0, 0]}, {"minimum_eV": 0.04, "height_A": -1.95, "nearest_neighbours_A": {"N": [2.0], "B": [2.33]}}, {"hop": "a copy of another by symmetry", "top_eV": 0.97, "images_height_A": [-1.95, -1.82, -1.17, -1.08, -1.8, -2.04, -1.91, -2.0], "images_eV": [0.04, 0.13, 0.71, 0.97, 0.33, 0.24, 0.19, 0.0], "images_cell_moment_muB": [0, 0, 0, 0, 0, 0, 0, 0]}, {"minimum_eV": 0.0, "height_A": -2.0, "nearest_neighbours_A": {"N": [1.98]}}], "crosses_this_far_from_the_axis_A": 0.7}, "structures": {"about": "Cartesian positions in Å, from r²SCAN+rVV10, of the guest and of 24 of the sheet's atoms about its way.", "cell": [[14.996, 0.0, 0.0], [-7.498, 12.987, 0.0], [0.0, 0.0, 14.0]], "empty": ["B -2.49 2.89 -0.25", "N -1.26 2.27 -0.64", "B 1.25 -3.62 0.19", "N 1.32 -2.20 0.01", "N 2.57 -0.04 -0.01", "B 0.00 2.96 -0.64", "N 1.26 2.33 -0.90", "N 0.00 4.36 -0.31", "B 2.54 -1.47 0.00", "B 3.76 0.72 -0.18", "B 2.51 2.92 -0.52", "N -3.78 -2.18 0.30", "B -3.75 0.71 0.24", "N -2.59 -0.04 0.63", "N -3.72 2.15 -0.01", "B -1.27 -3.64 0.52", "B -2.57 -1.48 0.64", "N -1.39 -2.25 0.89", "H -0.58 -1.79 1.28", "H -1.76 0.47 0.88", "H -1.28 1.29 -0.89", "H 1.27 1.40 -1.28", "H 1.71 0.46 0.17", "H 0.46 -1.71 -0.17"], "landing_from_above": ["Pt 1.48 -2.03 2.34", "B -2.49 2.89 -0.24", "N -1.26 2.25 -0.60", "B 1.26 -3.65 0.47", "N 1.31 -2.17 0.37", "N 2.59 -0.01 0.13", "B 0.00 2.95 -0.63", "N 1.26 2.30 -0.85", "N 0.00 4.36 -0.36", "B 2.59 -1.42 0.30", "B 3.77 0.74 -0.15", "B 2.51 2.92 -0.52", "N -3.78 -2.18 0.22", "B -3.76 0.71 0.23", "N -2.62 -0.05 0.65", "N -3.72 2.15 0.00", "B -1.29 -3.64 0.56", "B -2.59 -1.48 0.62", "N -1.42 -2.26 0.93", "H -0.68 -1.85 1.49", "H -1.79 0.45 0.96", "H -1.28 1.27 -0.81", "H 1.27 1.34 -1.15", "H 1.77 0.50 0.42", "H 0.46 -1.71 0.06"], "top_of_the_path": ["Pt -0.64 0.13 -0.09", "B -2.48 2.95 -0.53", "N -1.32 2.48 -1.23", "B 1.25 -3.62 0.42", "N 1.32 -2.20 0.32", "N 2.55 -0.04 0.04", "B -0.02 3.04 -0.96", "N 1.25 2.36 -1.09", "N 0.01 4.40 -0.47", "B 2.53 -1.47 0.16", "B 3.75 0.72 -0.20", "B 2.50 2.92 -0.63", "N -3.74 -2.20 0.29", "B -3.70 0.72 0.13", "N -2.52 -0.05 0.72", "N -3.66 2.13 -0.18", "B -1.30 -3.70 0.75", "B -2.55 -1.56 0.76", "N -1.49 -2.37 1.28", "H -0.67 -1.88 1.60", "H -2.23 0.39 1.60", "H -1.33 1.49 -1.52", "H 1.26 1.43 -1.51", "H 1.71 0.47 0.29", "H 0.46 -1.63 0.22"]}, "run_times": ["relaxation with r²SCAN+rVV10 in our DFT code (2 atoms): 4 s on 8 vCPUs (AMD EPYC).", "starting structures, relaxed by the learned potential PET-MAD-S 1.6 (74 atoms): 88 s on 4 vCPUs (AMD EPYC).", "r²SCAN+rVV10 relaxations in our DFT code, with searches for lower electronic states, 19 runs (74 to 75 atoms): 35 to 264 s each on 16 vCPUs (AMD EPYC).", "a search for resting places and paths, by the learned potential PET-MAD-S 1.6 (75 atoms): 478 s on 8 vCPUs (Intel Xeon).", "r²SCAN+rVV10 climbing elastic band in our DFT code, with a search for lower electronic states at its top, 3 runs (75 atoms): 473 to 1,049 s each on 16 vCPUs (AMD EPYC, Intel Xeon).", "single points in our DFT code, with searches for lower electronic states, by r²SCAN+rVV10, rev-vdW-DF2, RPBE, 4 runs (1 to 75 atoms): 78 to 229 s each on 16 vCPUs (AMD EPYC).", "HSE06+rVV10 single point in our DFT code, started from r²SCAN+rVV10's, with searches for lower electronic states, 4 runs (1 to 75 atoms): 21 to 45 s each on one H200.", "single points in our DFT code, with searches for lower electronic states, by r²SCAN+rVV10 (74 atoms): 18 s on 16 vCPUs (AMD EPYC).", "r²SCAN+rVV10 relaxation of the solid metal in our DFT code (1 atoms): 10 s on 8 vCPUs (AMD EPYC)."]}